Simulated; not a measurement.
{"formula": "Tl3In3VBr8", "space_group": "R-3m", "property": "magnetic ground state among collinear orders", "method": {"name": "r²SCAN+U+rVV10 (U = 1 eV on V)", "program": "dft", "known_error": "On oxides and halides with a U in our tests, it told rightly whether a magnet has a net moment or is an antiferromagnet in 158 of 184, missed measured ordered moments by 0.3 μB on average, and gave an order to 10 of 11 that really have none. Its competing phases and elements may have used any of our builds. Put on one zero, their energies agreed within 0.13 meV per atom in nine of ten, but about one magnetic run in fifty ended in another state."}, "notes": ["The moments are spins alone, and a site's is that within a sphere whose radius is about 0.4 of its atom's shortest bond.", "The values with spin–orbit coupling rest on a further run, with no atom moved and the spins started along c. All the others leave it out.", "In our tests on five chlorides and bromides, the gap in r²SCAN with a U was up to 1.5 eV too narrow.", "With spin–orbit coupling a gap in r²SCAN+U+rVV10 is usually too narrow, so it needn't be nearer the real one than the gap without."], "caution": "Some of these results are doubtful; see the notes after them.", "structure": {"cell": {"a": 9.18, "c": 22.548}, "sites": [["Tl", "9d", 0.5, 0, 0.5], ["In", "9e", 0.5, 0, 0], ["V", "3a", 0, 0, 0], ["Br", "6c", 0, 0, 0.2509], ["Br", "18h", 0.1389, 0.8611, 0.0688]], "relaxed_in": "r²SCAN+U+rVV10 (U = 1 eV on V)", "starting_structure": "a calculated one from the Alexandria database"}, "values": {"magnetic_order": "antiferromagnetic", "kind_of_order_is_decided_in_this_method": false, "net_moment_μB_per_formula_unit": 0.0, "site_moments_μB": {"V": [2.62, -2.62]}, "with_spin_orbit": {"sizes_of_spin_moments_μB": {"V": 2.62}}, "without_it_on_the_same_k_points": {"sizes_of_spin_moments_μB": {"V": 2.62}}, "list_of_orders": [{"order": "the ground state's order (spins opposed in 2/3 of the V–V pairs at 9.18 Å and 1/3 at 9.20 Å)", "energy_meV_per_magnetic_atom": -0.6}, {"order": "spins opposed in 2/3 of the V–V pairs at 9.18 Å and 2/3 at 9.20 Å", "energy_meV_per_magnetic_atom": -0.6}, {"order": "spins opposed in none of the V–V pairs at 9.18 Å and all at 9.20 Å", "energy_meV_per_magnetic_atom": -0.5}, {"order": "parallel spins", "energy_meV_per_magnetic_atom": 0}]}, "ground_state": {"method": "r²SCAN+U+rVV10", "program": "dft", "energy_above_hull_meV_per_atom": 78}, "notes_on_the_results": {"notes": ["By their coarse meshes of k-points, the list's energies can be several meV off.", "The magnetic order is undecided, since the lowest states are too close to rank with confidence. One of them has a net moment of 3.0 μB per formula unit, and the values are for another. Spins are opposed in 2/3 of the V–V pairs at 9.18 Å and in 1/3 at 9.20 Å. The spins form alternating (101) layers, 7.5 Å apart. With its spins parallel, the net moment is 3.00 μB per formula unit, which counts the spin outside the spheres too. The spins lie 9.2 Å or more apart and hardly couple, so they would be paramagnetic at all but the lowest temperatures.", "This is the lowest state found from five collinear starts. The list's distances and energies, per V, are from rougher runs with fewer k-points, on the structure relaxed from parallel spins. With the two compared states relaxed and with the full k-points, this state lies 0.5 meV per V below parallel spins. The gap depends on the order: in r²SCAN+U+rVV10 and on the same k-points, another state, with a net moment of 3.0 μB per formula unit, has a gap that is 0.18 eV narrower. The list leaves out the state without moments, which lies at +3061.", "The ground state's band edges weren't searched for again with spin–orbit coupling, so its gap with that may be too wide."]}}